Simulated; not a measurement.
{"formula": "CdSb2", "space_group": "Pna2_1", "property": "band gap under pressure", "method": {"name": "r²SCAN+rVV10, from cells of slightly less and more volume with the shape and atoms relaxed, at 0 K", "program": "dft", "known_error": "In our tests of r²SCAN on nine mostly stiff crystals without moments, the gap's dE/d ln V was on average 1.0 eV from the measured one and its dE/dP 7 meV per GPa, though a soft crystal's error per GPa can be many times that."}, "notes": ["The slopes leave out spin–orbit coupling, which can change them.", "The remaining notes are on the crystal's structure and ground state.", "Without spin–orbit coupling, a narrow gap in r²SCAN+rVV10 of a compound of Sb, Te, Hg or Tl can be too wide as well as too narrow."], "values": {"gap_slope_with_pressure_meV_per_GPa": 56.6, "gap_slope_with_log_volume_eV": -2.27, "least_direct_gap_slope_with_log_volume_eV": -2.28, "hydrostatic_bulk_modulus_GPa": 40.0}, "structure": {"cell": {"a": 11.131, "b": 6.187, "c": 6.156}, "sites": [["Cd", "4a", 0.1482, 0.1068, 0], ["Sb", "4a", 0.0036, 0.7591, 0.1597], ["Sb", "4a", 0.142, 0.423, 0.3297]], "relaxed_in": "r²SCAN+rVV10", "starting_structure": "a guess, made by putting other elements into another crystal's structure, and relaxing or resizing it with learned potentials"}, "ground_state": {"method": "r²SCAN+rVV10", "program": "dft", "energy_above_hull_meV_per_atom": 38, "band_gap_eV": 0.92, "band_gap_with_spin_orbit_eV": 0.9, "magnetic_order": "none"}, "notes_on_the_results": {"notes": ["With 2% less and more volume (steps of 0.02 in ln V), and the shape and atoms relaxed, the pressure changes by +0.84 and −0.76 GPa, which is a bulk modulus of 40.0 GPa. Each 1% of volume changes a by 0.33%, b by 0.33% and c by 0.34%.", "The r²SCAN+rVV10 gap changes by +46 meV when squeezed and by −45 meV when stretched, so dE/d ln V is −2.27 eV and dE/dP is 56.6 meV per GPa.", "The gap stays direct, so the least direct gap has nearly the same slope.", "The remaining notes are on the crystal's structure and ground state.", "Another structure of this formula, one built by analogy with a form of CdAs₂, in space group I4_122, lies 18 meV per atom below the crystal."]}, "run_times": {"this_property": ["r²SCAN+rVV10 relaxation in a fixed cell, 6 runs (12 atoms, 90 k-points): from 13 s (1 step) to 34 s (4 steps) on 16 vCPUs (AMD EPYC), summing to 2.5 min.", "r²SCAN+rVV10 single point with band energies, 3 runs (12 atoms, 75 k-points, bands at 29 k-points): 15 to 17 s each on 16 vCPUs (AMD EPYC), summing to 48 s.", "Together these used 53 vCPU-minutes."]}}